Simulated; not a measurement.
{"formula": "Mg2Ni12Si7", "space_group": "P-6", "property": "orbital make-up of the electronic states", "method": {"name": "r²SCAN, with Löwdin's projections of the states", "program": "our DFT code", "known_error": "In our tests on 61 crystals, our DFT code and VASP agreed within 0.05 eV on a centre and 1 point on a share nine times in ten, but another choice of orbitals often changes a share by 10 to 60% of itself, and typically moves a centre by 0.1 eV, or by 0.3 for an early metal's d and 0.7 for a metal's p."}, "notes": ["Our DFT code projects the states on free atoms' orbitals, made orthogonal by Löwdin's method, and our own script averages over energy, so counts and shares are approximate.", "A shell's centre is the mean energy of the middle 80% of its filled states, over all its element's atoms, and its marks are the means around their 10% and 90% points. Its count includes its share of the bonds, so a formally empty shell has one too.", "Energies are from the Fermi level, and states are counted down to −12 eV, or −17 for Si 3p. A shell may have gaps between its marks, so its centre is a mean and needn't be a level. Weight in a distant band can pull a mark far out, and the centre too.", "Densities of states are of both spins, and are converged to about 5%, except beside narrow peaks and in dips. Those at the Fermi level are averaged over about 0.1 eV, so beside a steep edge they take in its tail.", "The rest of the states lies in shells that aren't named, such as most elements' outer s, or in no orbital, as between the atoms. Most metals' empty p shells aren't projected on, so their neighbours' counts and shares take in part of that weight."], "structure": {"cell": {"a": 9.138, "c": 3.504}, "sites": [["Mg", "1a", 0, 0, 0], ["Mg", "1d", "1/3", "2/3", 0.5], ["Ni", "3j", 0.107, 0.3928, 0], ["Ni", "3j", 0.3883, 0.2102, 0], ["Ni", "3k", 0.0456, 0.7672, 0.5], ["Ni", "3k", 0.5422, 0.1153, 0.5], ["Si", "1e", "2/3", "1/3", 0], ["Si", "3j", 0.0723, 0.6175, 0], ["Si", "3k", 0.2575, 0.0384, 0.5]], "relaxed_in": "r²SCAN", "starting_structure": "a calculated one from the Alexandria database"}, "values": {"filled_shells": {"Ni 3d": {"electrons_per_atom": 8.9, "centre_eV": -2.6, "lower_mark_eV": -4.5, "upper_mark_eV": -1.2}, "Si 3p": {"electrons_per_atom": 3.2, "centre_eV": -4.49, "lower_mark_eV": -7.0, "upper_mark_eV": -1.3}}, "states_at_the_fermi_level_per_eV_per_atom": 0.46, "mean_states_per_eV_per_atom_in_ranges_from_the_fermi_level": {"−1.5 to 0 eV": 0.59, "−0.3 to 0 eV": 0.42, "0 to 0.3 eV": 0.41, "0 to 1.5 eV": 0.38}, "shares_at_the_fermi_level_percent": {"Ni 3d": 56, "Si 3p": 29, "the rest": 15}, "states_at_the_fermi_level_per_eV_per_atom_of_its_element": {"Ni 3d": 0.45, "Si 3p": 0.41}}, "ground_state": {"method": "r²SCAN", "program": "our DFT code", "energy_above_hull_meV_per_atom": 37, "magnetic_order": "none"}, "notes_on_the_results": {"notes": ["Within 1.5 eV of the Fermi level the density of states, per eV and atom and averaged over about 0.1 eV, is highest (1.12) at the lower end of that range. Within 1.5 eV of the Fermi level it is lowest (0.33) at +1.10 eV."]}, "run_times": {"this_property": ["Our DFT code, r²SCAN single point with density of states (21 atoms, 250 k-points, 1,539-point k-mesh for the density of states): 1.7 min on 16 vCPUs (AMD EPYC)."]}}